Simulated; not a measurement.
{"formula": "C17H10F4N2", "space_group": "P-1", "property": "relaxed structure and formation energy", "method": {"name": "r²SCAN+rVV10", "program": "dft", "known_error": "On molecular and organic crystals with hydrogen in our tests, none with a Hubbard U, it put 14 formation energies 0.1 eV per atom below their measured enthalpies, and made volumes 5% too small, on average. Its competing phases and elements may have used any of our builds. Put on one zero, their energies agreed within 0.13 meV per atom in nine of ten, but about one magnetic run in fifty ended in another state."}, "notes": ["The hull is built from a list of measured and predicted phases of these elements, in the same method. Most of those were relaxed by a learned potential and then loosely by DFT, which in a few left the potential's cell as it was.", "The formation energy leaves out zero-point energy, which matters with so much hydrogen.", "The cohesive energy is relative to free atoms, and not to free molecules.", "An organic compound can lie far above the hull and still keep, since its bonds change only over high barriers.", "The groups are judged by their atoms' distances, and leave out bonds to metals.", "A label such as C1 counts that element's sites, in the structure's order.", "The formation energy is relative to graphite, H₂ molecules, N₂ molecules and F₂ molecules.", "Our list of phases has no other structure of this formula, so none was compared.", "In a crystal of molecules, the gap in r²SCAN+rVV10 was typically 35 to 45% narrower than by G₀W₀ in our tests."], "structure": {"cell": {"a": 8.512, "b": 8.723, "c": 8.984, "alpha": 89.19, "beta": 89.87, "gamma": 111.05}, "sites": [["C", "2i", 0.009, 0.4585, 0.227], ["C", "2i", 0.1049, 0.7871, 0.9343], ["C", "2i", 0.1088, 0.6721, 0.3884], ["C", "2i", 0.1143, 0.6439, 0.8721], ["C", "2i", 0.1401, 0.8058, 0.4822], ["C", "2i", 0.1609, 0.3729, 0.7563], ["C", "2i", 0.1604, 0.4562, 0.2774], ["C", "2i", 0.1879, 0.2201, 0.7033], ["C", "2i", 0.2235, 0.5885, 0.3783], ["C", "2i", 0.2315, 0.8764, 0.0282], ["C", "2i", 0.2491, 0.3443, 0.2336], ["C", "2i", 0.2539, 0.5985, 0.9069], ["C", "2i", 0.2884, 0.8561, 0.5625], ["C", "2i", 0.3729, 0.6433, 0.4599], ["C", "2i", 0.3665, 0.831, 0.0678], ["C", "2i", 0.3774, 0.6913, 0.0054], ["C", "2i", 0.4047, 0.7768, 0.5512], ["H", "2i", 0.0042, 0.8308, 0.9088], ["H", "2i", 0.0541, 0.8699, 0.4962], ["H", "2i", 0.1868, 0.2191, 0.2769], ["H", "2i", 0.2575, 0.337, 0.1127], ["H", "2i", 0.3146, 0.9594, 0.6359], ["H", "2i", 0.3777, 0.3892, 0.2754], ["H", "2i", 0.4631, 0.5828, 0.4486], ["H", "2i", 0.459, 0.9048, 0.1453], ["H", "2i", 0.4801, 0.6502, 0.0327], ["H", "2i", 0.4797, 0.1783, 0.3856], ["N", "2i", 0.0238, 0.4073, 0.708], ["N", "2i", 0.2704, 0.4594, 0.8492], ["F", "2i", 0.0523, 0.0833, 0.7303], ["F", "2i", 0.22, 0.2269, 0.5556], ["F", "2i", 0.2253, 0.017, 0.0836], ["F", "2i", 0.3175, 0.1997, 0.7718]], "relaxed_in": "r²SCAN+rVV10", "before_relaxation": {"source": "a measured one from the Crystallography Open Database", "space_group": "P-1", "cell": {"a": 8.74, "b": 8.962, "c": 9.217, "alpha": 91.51, "beta": 91.58, "gamma": 112.26}, "sites": [["C", "2i", 0.0102, 0.4609, 0.2254], ["C", "2i", 0.1123, 0.7829, 0.9423], ["C", "2i", 0.1144, 0.6721, 0.3914], ["C", "2i", 0.1154, 0.6415, 0.8772], ["C", "2i", 0.1503, 0.8034, 0.4888], ["C", "2i", 0.1518, 0.3741, 0.7566], ["C", "2i", 0.1566, 0.4595, 0.2772], ["C", "2i", 0.1757, 0.2249, 0.7005], ["C", "2i", 0.2231, 0.5907, 0.3818], ["C", "2i", 0.2388, 0.8707, 0.0372], ["C", "2i", 0.2416, 0.3489, 0.2341], ["C", "2i", 0.2499, 0.5986, 0.9108], ["C", "2i", 0.2937, 0.852, 0.5718], ["C", "2i", 0.3687, 0.6443, 0.4688], ["C", "2i", 0.3701, 0.8287, 0.0738], ["C", "2i", 0.3753, 0.6917, 0.0093], ["C", "2i", 0.403, 0.7743, 0.5619], ["H", "2i", 0.0258, 0.8162, 0.9214], ["H", "2i", 0.078, 0.8569, 0.4971], ["H", "2i", 0.1821, 0.2434, 0.2691], ["H", "2i", 0.2447, 0.3424, 0.1301], ["H", "2i", 0.3186, 0.9399, 0.6368], ["H", "2i", 0.3525, 0.3901, 0.2754], ["H", "2i", 0.4418, 0.5914, 0.4631], ["H", "2i", 0.4528, 0.8914, 0.1404], ["H", "2i", 0.4631, 0.6605, 0.0314], ["H", "2i", 0.4996, 0.189, 0.3809], ["N", "2i", 0.0178, 0.4067, 0.7081], ["N", "2i", 0.2623, 0.4598, 0.8503], ["F", "2i", 0.0437, 0.0911, 0.7205], ["F", "2i", 0.2027, 0.228, 0.559], ["F", "2i", 0.236, 0.0092, 0.0973], ["F", "2i", 0.3025, 0.2074, 0.7666]]}}, "values": {"formation_energy_eV_per_atom": -0.266, "energy_above_hull_meV_per_atom": 308, "cohesive_energy_eV_per_atom": 5.34, "band_gap_eV": 2.25, "gap_is_direct": true, "least_direct_gap_eV": 2.25, "density_g_per_cm3": 1.7, "volume_Å3_per_atom": 9.43, "magnetic_order": "none", "covalent_groups_of_non_metals_per_formula_unit": {"C17H10F4N2": 1}, "dimensions_of_bonding": 0, "is_polar": false, "nearest_neighbours_Å": {"C–H": 1.08, "C–N": 1.28, "C–F": 1.33, "C–C": 1.37}, "neighbours": {"C1, C3 and C12": "2 C at 1.37 to 1.43 Å and 1 N at 1.38 to 1.43 Å", "C2, C5, C13, C14, C15, C16 and C17": "1 H at 1.08 Å and 2 C at 1.38 to 1.40 Å (C–C–C 118 to 122°)", "C4, C7 and C9": "3 C at 1.37 to 1.49 Å", "C6": "2 N at 1.28 and 1.37 Å (125° apart) and 1 C at 1.52 Å", "C8": "3 F (1 at 1.33 and 2 at 1.35 Å) and 1 C at 1.52 Å", "C10": "1 F at 1.35 Å and 2 C at 1.38 and 1.39 Å", "C11": "3 H at 1.09 Å and 1 C at 1.49 Å", "H1, H2, H3, H4, H5, H6, H7, H8, H9 and H10": "1 C at 1.08 to 1.09 Å", "N1": "3 C (1 at 1.37, 1 at 1.40 and 1 at 1.43 Å)", "N2": "2 C at 1.28 and 1.38 Å (119° apart)", "F1, F2, F3 and F4": "1 C at 1.33 to 1.35 Å"}, "lowest_mixture_of_other_formulas": [{"formula": "C", "share_of_atoms": 0.515}, {"formula": "NH4HF2", "space_group": "Pmna", "share_of_atoms": 0.485, "formation_energy_eV_per_atom": -1.183, "structure_is_from": "the Materials Project"}], "energy_above_that_mixture_meV_per_atom": 308}, "measured": ["Measured at an unlisted temperature: a = 8.740 Å, b = 8.962 Å, c = 9.217 Å, α = 91.51°, β = 91.58° and γ = 112.26° (Chem.Commun., 2011; COD 7105880). The relaxed volume is 6.7% smaller. In the measured cell, the relaxed fractional coordinates put every atom but H within 0.19 Å of its measured place, and every H within 0.30 Å. A measured place of H is often rough, above all where it was found with X-rays, which hardly see H and put it too near the atom that it is bonded to."], "notes_on_the_results": {"notes": ["DFT reaches this structure both by itself and after a learned potential has taken the relaxation's first steps. No distortion of lower symmetry was looked for, except any that an order of spins or orbitals brings, so the crystal may be unstable against one.", "Its volume ends 7% smaller than in the measured structure from which it began. The calculation leaves out thermal and zero-point expansion.", "The strongest bonds, judged by their lengths, form separate C₁₇H₁₀N₂F₄ groups, and the shortest contact between those is H–H at 1.99 Å. Between atoms other than H it is F–F at 2.76 Å.", "No moments survive from a start with parallel spins.", "The band gap is direct, at the zone-boundary point k = (0, 0.5, 0). Here k is in the reciprocal axes of the conventional cell."]}, "run_times": {"relaxation_and_ground_state": ["The learned potential PET-MAD, first guess at the structure, which DFT may not use (66 atoms): 37 s on 4 vCPUs (Intel Xeon).", "r²SCAN+rVV10 single point, 2 runs (66 atoms, spin-polarised): 18 s (3×3×3 k-mesh) and 28 s (18 k-points) on 16 vCPUs.", "r²SCAN+rVV10 relaxation, 5 runs (66 atoms): from 16 s (12 k-points, 6 steps) to 88 s (72 k-points, 2 steps) on 16 vCPUs, summing to 3.1 min.", "r²SCAN+rVV10 single point with band energies, 3 runs (66 atoms, 3×3×3 k-mesh): from 20 s (bands at 30 k-points) to 32 s (bands at 106 k-points) on 16 vCPUs (AMD EPYC), summing to 76 s.", "Together these used 85 vCPU-minutes."]}}